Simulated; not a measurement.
{"formula": "C14H12N2O3", "space_group": "Cc", "property": "relaxed structure and formation energy", "method": {"name": "r²SCAN+rVV10", "program": "dft", "known_error": "On molecular and organic crystals with hydrogen in our tests, none with a Hubbard U, it put 14 formation energies 0.1 eV per atom below their measured enthalpies, and made volumes 5% too small, on average. Its competing phases and elements may have used any of our builds. Put on one zero, their energies agreed within 0.13 meV per atom in nine of ten, but about one magnetic run in fifty ended in another state."}, "notes": ["The hull is built from a list of measured and predicted phases of these elements, in the same method. Most of those were relaxed by a learned potential and then loosely by DFT, which in a few left the potential's cell as it was.", "The formation energy leaves out zero-point energy, which matters with so much hydrogen.", "The cohesive energy is relative to free atoms, and not to free molecules.", "An organic compound can lie far above the hull and still keep, since its bonds change only over high barriers.", "The groups are judged by their atoms' distances, and leave out bonds to metals.", "A label such as C1 counts that element's sites, in the structure's order.", "The formation energy is relative to graphite, H₂ molecules, O₂ molecules and N₂ molecules.", "Our list of phases has no other structure of this formula, so none was compared.", "In a crystal of molecules, the gap in r²SCAN+rVV10 was typically 35 to 45% narrower than by G₀W₀ in our tests."], "values": {"formation_energy_eV_per_atom": -0.125, "energy_above_hull_meV_per_atom": 283, "cohesive_energy_eV_per_atom": 5.1, "band_gap_eV": 2.03, "gap_is_direct": true, "least_direct_gap_eV": 2.03, "density_g_per_cm3": 1.5, "volume_Å3_per_atom": 9.12, "magnetic_order": "none", "covalent_groups_of_non_metals_per_formula_unit": {"C14H12N2O3": 1}, "dimensions_of_bonding": 0, "is_polar": true, "nearest_neighbours_Å": {"H–O": 1.0, "C–H": 1.08, "C–O": 1.24, "N–N": 1.26, "C–C": 1.38}, "neighbours": {"C1": "3 H at 1.09 Å and 1 O at 1.43 Å", "C2, C5, C9, C10, C11, C12 and C13": "1 H at 1.08 Å and 2 C at 1.38 to 1.41 Å (C–C–C 120 to 121°)", "C3 and C14": "2 C at 1.38 to 1.41 Å and 1 N at 1.40 to 1.41 Å", "C4 and C6": "1 O at 1.33 to 1.35 Å and 2 C at 1.38 to 1.42 Å", "C7": "3 C (1 at 1.40, 1 at 1.41 and 1 at 1.44 Å)", "C8": "1 H at 1.11 Å, 1 O at 1.24 Å and 1 C at 1.44 Å (O–C–C 124°)", "H1, H2, H3, H4, H6, H7, H8, H9, H10, H11 and H12": "1 C at 1.08 to 1.11 Å", "H5": "1 O at 1.00 Å, facing 1 O at 1.67 Å (O–H···O 150°)", "O1": "2 C at 1.35 and 1.43 Å (116° apart)", "O2": "1 H at 1.00 Å and 1 C at 1.33 Å", "O3": "1 C at 1.24 Å", "N1 and N2": "1 N at 1.26 Å and 1 C at 1.40 to 1.41 Å (N–N–C 114 to 115°)"}, "lowest_mixture_of_other_formulas": [{"formula": "NH3·H2O", "space_group": "Pbca", "share_of_atoms": 0.452, "formation_energy_eV_per_atom": -0.675}, {"formula": "C", "share_of_atoms": 0.452}, {"formula": "H2O", "space_group": "R-3", "share_of_atoms": 0.097, "formation_energy_eV_per_atom": -1.067, "structure_is_from": "the Materials Project"}], "energy_above_that_mixture_meV_per_atom": 283}, "structure": {"cell": {"a": 10.306, "b": 13.18, "c": 8.329, "beta": 91.43}, "sites": [["C", "4a", 0, 0.0055, 0], ["C", "4a", 0.0145, 0.1952, 0.3954], ["C", "4a", 0.018, 0.2983, 0.3492], ["C", "4a", 0.0628, 0.1649, 0.5434], ["C", "4a", 0.0679, 0.3704, 0.4544], ["C", "4a", 0.1174, 0.238, 0.6503], ["C", "4a", 0.1178, 0.3411, 0.6051], ["C", "4a", 0.1679, 0.4161, 0.7154], ["C", "4a", 0.2747, 0.133, 0.1617], ["C", "4a", 0.2951, 0.2355, 0.1925], ["C", "4a", 0.3085, 0.0609, 0.2785], ["C", "4a", 0.349, 0.2662, 0.3389], ["C", "4a", 0.3634, 0.091, 0.4241], ["C", "4a", 0.3839, 0.1943, 0.4555], ["H", "4a", 0.0036, 0.0761, 0.0674], ["H", "4a", 0.0517, 0.0151, 0.8879], ["H", "4a", 0.0693, 0.4496, 0.4201], ["H", "4a", 0.1636, 0.4956, 0.6736], ["H", "4a", 0.1955, 0.27, 0.8475], ["H", "4a", 0.2324, 0.1092, 0.0474], ["H", "4a", 0.268, 0.2922, 0.1036], ["H", "4a", 0.2911, 0.019, 0.7556], ["H", "4a", 0.3644, 0.3458, 0.3652], ["H", "4a", 0.3891, 0.0361, 0.516], ["H", "4a", 0.3991, 0.4839, 0.9736], ["H", "4a", 0.4722, 0.3589, 0.8121], ["O", "4a", 0.0619, 0.0692, 0.6002], ["O", "4a", 0.165, 0.2072, 0.7915], ["O", "4a", 0.2128, 0.3961, 0.8511], ["N", "4a", 0.4338, 0.2327, 0.6023], ["N", "4a", 0.474, 0.1657, 0.6997]], "relaxed_in": "r²SCAN+rVV10", "before_relaxation": {"source": "a measured one from the Crystallography Open Database", "space_group": "Cc", "cell": {"a": 10.768, "b": 13.44, "c": 8.489, "beta": 93.75}, "sites": [["C", "4a", 0, 0.0006, 0], ["C", "4a", 0.0081, 0.1971, 0.3949], ["C", "4a", 0.0099, 0.2975, 0.349], ["C", "4a", 0.056, 0.1687, 0.5413], ["C", "4a", 0.0585, 0.3683, 0.4525], ["C", "4a", 0.1085, 0.2403, 0.6471], ["C", "4a", 0.1086, 0.3403, 0.6017], ["C", "4a", 0.1584, 0.4156, 0.7102], ["C", "4a", 0.2724, 0.1397, 0.1624], ["C", "4a", 0.2908, 0.2385, 0.1959], ["C", "4a", 0.3048, 0.0683, 0.2753], ["C", "4a", 0.3416, 0.2674, 0.3427], ["C", "4a", 0.3561, 0.0964, 0.422], ["C", "4a", 0.3749, 0.1966, 0.4557], ["H", "4a", 0.0014, 0.0642, 0.0567], ["H", "4a", 0.0452, 0.0075, 0.9041], ["H", "4a", 0.0579, 0.4364, 0.4224], ["H", "4a", 0.1556, 0.4827, 0.6749], ["H", "4a", 0.1886, 0.2578, 0.8383], ["H", "4a", 0.2374, 0.1201, 0.0615], ["H", "4a", 0.2685, 0.2874, 0.1182], ["H", "4a", 0.2918, 0.0002, 0.7519], ["H", "4a", 0.3537, 0.336, 0.3658], ["H", "4a", 0.3784, 0.0474, 0.4995], ["H", "4a", 0.4136, 0.4816, 0.9714], ["H", "4a", 0.4734, 0.3515, 0.8237], ["O", "4a", 0.0579, 0.0741, 0.5989], ["O", "4a", 0.1553, 0.2095, 0.789], ["O", "4a", 0.2037, 0.3996, 0.8438], ["N", "4a", 0.4246, 0.2336, 0.6046], ["N", "4a", 0.464, 0.167, 0.6984]]}}, "measured": ["Measured at 155 K: a = 10.768 Å, b = 13.440 Å, c = 8.489 Å and β = 93.75° (Banerjee et al., RSC Adv., 2016; COD 7226829). The relaxed volume is 7.7% smaller. In the measured cell, the relaxed fractional coordinates put every atom but H within 0.11 Å of its measured place, and every H within 0.27 Å. A measured place of H is often rough, above all where it was found with X-rays, which hardly see H and put it too near the atom that it is bonded to."], "notes_on_the_results": {"notes": ["DFT reaches this structure both by itself and after a learned potential has taken the relaxation's first steps. No distortion of lower symmetry was looked for, except any that an order of spins or orbitals brings, so the crystal may be unstable against one.", "Its volume ends 8% smaller than in the measured structure from which it began. The calculation leaves out thermal and zero-point expansion.", "The strongest bonds, judged by their lengths, form separate C₁₄H₁₂O₃N₂ groups, and the shortest contact between those is H–H at 2.24 Å. Between atoms other than H it is C–C at 3.22 Å.", "No moments survive from a start with parallel spins.", "The band gap is direct, at the zone-boundary point k = (0.5, 0.5, −0.5). The valence bands are as high at a point near k = (0.33, 0.08, −0.5), to within 0.01 eV. Here k is in the reciprocal axes of the conventional cell."]}, "run_times": {"relaxation_and_ground_state": ["The learned potential PET-MAD, first guess at the structure, which DFT may not use (62 atoms): 42 s on 4 vCPUs (AMD EPYC).", "r²SCAN+rVV10 single point, 2 runs (62 atoms, spin-polarised): 19 s (16 k-points) and 24 s (24 k-points) on 16 vCPUs (AMD EPYC).", "r²SCAN+rVV10 relaxation, 4 runs (62 atoms): from 18 s (24 k-points, 2 steps) to 49 s (16 k-points, 14 steps) on 16 vCPUs (AMD EPYC), summing to 1.9 min.", "r²SCAN+rVV10 single point with band energies, 2 runs (62 atoms, 24 k-points): 20 s (bands at 26 k-points) and 50 s (bands at 51 k-points) on 16 vCPUs.", "Together these used 63 vCPU-minutes."]}}